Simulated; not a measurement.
{"formula": "Cr3Ir5", "space_group": "Amm2", "property": "magnetic ordering temperature, exchange couplings and magnons", "method": {"name": "r²SCAN linear response, with a classical Monte Carlo", "program": "The DFT code and UppASD 6.0.2"}, "notes": ["The spins are turned slightly, with all the electrons free to relax, and the energy is mapped on E = −Σ J e·e over pairs of unit vectors, so a positive J favours parallel spins.", "In a ferrimagnet the Curie–Weiss temperature describes only the susceptibility far above the transition, and says little about the transition itself.", "The Curie–Weiss temperature is much rougher than an ordering temperature, and can have the wrong sign where couplings compete.", "A coupling's neighbours are the number of such pairs that an atom of its first site has, on average.", "An element's sites are numbered as they come in the structure.", "The values leave out spin–orbit coupling.", "The remaining notes are on the crystal's structure and ground state.", "r²SCAN puts the magnetic metals Cr, Fe and Co too low in energy beside many of their compounds, so one that has been made can seem unstable, most of all where that element is among its competing phases.", "r²SCAN can give a metal moments that are too large, or that the real one lacks, and can choose the wrong order.", "r²SCAN's large moments on Cr made several metals' volumes over 5% too large in our tests."], "caution": "Some of these results are doubtful; see the notes after them.", "values": {"curie_temperature_K": 1010, "mean_field_temperature_K": 1340, "curie_weiss_temperature_K": -825, "model_keeps_the_order": true, "magnon_bandwidth_meV": 469, "spin_wave_stiffness_meV_Å2": 5640, "exchange_stiffness_pJ_per_m": 23, "mean_spins_with_what_they_induce_μB": {"Cr1": 2.15, "Cr2": 1.56, "Cr3": 1.72}, "chief_couplings": [{"pair": "Cr1–Cr3", "distance_Å": 2.7, "neighbours": 2, "spins": "opposed", "J_meV": -79.6}, {"pair": "Cr1–Cr3", "distance_Å": 4.62, "neighbours": 4, "spins": "opposed", "J_meV": -9.7}, {"pair": "Cr1–Cr2", "distance_Å": 2.71, "neighbours": 2, "spins": "opposed", "J_meV": -77.7}, {"pair": "Cr1–Cr2", "distance_Å": 5.11, "neighbours": 4, "spins": "opposed", "J_meV": -8.3}, {"pair": "Cr2–Cr3", "distance_Å": 3.77, "neighbours": 2, "spins": "parallel", "J_meV": 2.1}, {"pair": "Cr2–Cr3", "distance_Å": 3.81, "neighbours": 4, "spins": "parallel", "J_meV": -1.7}, {"pair": "Cr3–Cr3", "distance_Å": 4.33, "neighbours": 2, "spins": "parallel", "J_meV": -28.5}, {"pair": "Cr1–Cr1", "distance_Å": 5.39, "neighbours": 4, "spins": "parallel", "J_meV": 17.2}, {"pair": "Cr2–Cr2", "distance_Å": 4.33, "neighbours": 2, "spins": "parallel", "J_meV": -22.1}]}, "structure": {"cell": {"a": 4.331, "b": 5.42, "c": 9.319}, "sites": [["Cr", "2a", 0, 0, -0.004], ["Cr", "2a", 0, 0, 0.5], ["Cr", "2b", 0.5, 0, 0.169], ["Ir", "2b", 0.5, 0, 0.6653], ["Ir", "4d", 0, 0.2498, 0.2462], ["Ir", "4e", 0.5, 0.2518, 0.9174]], "relaxed_in": "r²SCAN", "starting_structure": "a calculated one, made by putting other elements into a structure from the Materials Project or the Crystallography Open Database and relaxing it with the learned potential PET-OMat"}, "ground_state": {"method": "r²SCAN", "program": "dft", "energy_above_hull_meV_per_atom": 7, "magnetic_order": "ferrimagnetic"}, "notes_on_the_results": {"notes": ["In this calculation it is a metal. The moments on Ir1 (0.39 μB), Ir2 (0.20 μB) and Ir3 (0.14 μB) count as induced, and not as spins. Induced moments are by Hirshfeld's partitioning.", "All of one atom's couplings add up to: Cr1 +435, Cr2 +285, Cr3 +291 meV. In such a sum each counts as positive where it favours this order. The model fades them out between 12 and 24 Å, and each sum is of the faded ones, though the chief couplings are given whole. Couplings that aren't listed change these sums markedly. In the model, parallel spins lie 264 meV per spin above this order, with the structure held.", "In the model this order is stable against every small turn, so no spiral, canting or other order lies lower.", "The magnons are from linear spin-wave theory without anisotropy. The higher magnons would be broadened by the electrons' spin flips.", "The response is on a k-mesh of 972 points, with a smearing of 0.1 eV.", "A metal's distant couplings converge slowly. In our test on 142 metals of up to 16 atoms, by the force theorem, a k-mesh 1.5 times as fine, with the couplings faded out by 36 Å, changed the mean-field temperature by a median 1%. It changed those stiffnesses and magnon speeds that we would give as values by a median 3%, and one in ten by over 14%, and it reversed the order's stability against small turns in 9 of the metals.", "The remaining notes are on the crystal's structure and ground state.", "Another structure of this formula, one from Alexandria in space group Cmmm, lies 7 meV per atom below the crystal."]}, "run_times": {"this_property": ["r²SCAN single point (8 atoms, 120 k-points, spin-polarised, light settings): 8 s on 4 vCPUs (AMD EPYC).", "r²SCAN single point with exchange couplings (8 atoms, 972 k-points, spin-polarised): 8.5 min on 16 vCPUs (Intel Xeon).", "UppASD, classical Heisenberg Monte Carlo temperature scan with the model's ground state and spin waves (3 spins and 2,411 couplings per cell, supercells of some thousands of spins): 5.9 min on 4 vCPUs (AMD EPYC).", "Together these used 2.7 vCPU-hours."]}}